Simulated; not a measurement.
{"formula": "FeBr3", "space_group": "R-3", "property": "Bader charges", "method": {"name": "r²SCAN+U+rVV10 (U = 2.5 eV on Fe), with Bader's analysis of the density", "program": "our DFT code", "known_error": "In our tests on over 100 crystals, our DFT code's and VASP's mean charges of an element differed by 0.01 e in the median, and by about 0.3 e at most, in perchlorates, where our DFT code's match a calculation with all the electrons."}, "notes": ["A Bader charge is not an oxidation state: in a salt it's usually smaller, and in an alloy it also counts how the atoms share the space.", "Our own script averages the atoms' charges, and gives any maximum of the density on a bond between two like atoms of a non-metal or metalloid to those atoms.", "The remaining notes are on the crystal's structure and ground state.", "In our tests on five chlorides and bromides, the gap in r²SCAN with a U was up to 1.5 eV too narrow.", "r²SCAN+U+rVV10 can choose the wrong magnetic order, or give one to a crystal that really has none."], "values": {"mean_charges_e": {"Fe": 1.47, "Br": -0.49}, "mean_basin_volumes_Å3": {"Fe": 10.3, "Br": 33.2}}, "structure": {"cell": {"a": 6.43, "c": 18.416}, "sites": [["Fe", "6c", 0, 0, 0.1664], ["Br", "18f", 0.0009, 0.3529, 0.4202]], "relaxed_in": "r²SCAN+U+rVV10 (U = 2.5 eV on Fe)", "starting_structure": "a calculated one from the Materials Project"}, "ground_state": {"method": "r²SCAN+U+rVV10", "program": "our DFT code", "energy_above_hull_meV_per_atom": 0, "magnetic_order": "antiferromagnetic"}, "run_times": {"this_property": ["Our DFT code, r²SCAN+U+rVV10 single point with Bader charges (16 atoms, 100 k-points, spin-polarised): 31 s on 16 vCPUs (AMD EPYC)."]}}